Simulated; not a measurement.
{"formula": "KThReN4", "space_group": "P2_1/m", "property": "spin–orbit splittings at the band edges", "method": {"name": "r²SCAN with spin–orbit coupling", "program": "dft", "known_error": "In our tests on 11 semiconductors with no atom heavier than tellurium, r²SCAN's split-off energies were typically 5% under the measured ones (in Carrier and Wei, arXiv:cond-mat/0403409), while its gaps are usually too narrow, and its spin splittings have had only one test against measurement (Sakano et al., arXiv:1205.3005)."}, "notes": ["The bands, and so the gap, were made self-consistent with spin–orbit coupling, with no atom moved.", "The crystal has an inversion, which with time reversal keeps every level twofold, so no band's spins are split.", "Coordinates of k are in the reciprocal axes of the conventional cell.", "The remaining notes are on the crystal's structure and ground state.", "The gap in r²SCAN is typically 20 to 30% too narrow, by our tests."], "structure": {"cell": {"a": 6.275, "b": 5.906, "c": 7.883, "beta": 96.3}, "sites": [["K", "2e", 0.1484, 0.25, 0.3877], ["Th", "2e", 0.2936, 0.25, 0.9334], ["Re", "2e", 0.7852, 0.25, 0.8512], ["N", "2e", 0.9382, 0.25, 0.0548], ["N", "2e", 0.9931, 0.25, 0.7098], ["N", "4f", 0.4017, 0.512, 0.1592]], "relaxed_in": "r²SCAN", "starting_structure": "a calculated one from the Alexandria database"}, "values": {"r²SCAN_gap_without_the_coupling_eV": 2.76, "r²SCAN_gap_with_the_coupling_eV": 2.74, "valence_top_at": "near k = (0, 0.29, 0)", "conduction_bottom_at": "zone-boundary point k = (0.5, 0, 0)", "valence_spin_splitting_meV": 0, "valence_spin_splitting_coefficient_α_eV_Å": 0, "conduction_spin_splitting_meV": 0, "conduction_spin_splitting_coefficient_α_eV_Å": 0}, "ground_state": {"method": "r²SCAN", "program": "dft", "energy_above_hull_meV_per_atom": 19, "magnetic_order": "none"}, "notes_on_the_results": {"notes": ["Without the coupling, neither edge is a threefold level that lies clear of the other bands, so no split-off energy is given."]}, "run_times": {"this_property": ["r²SCAN+SOC single point with band energies (14 atoms, 36 k-points, with a search for the band edges over many further k-points): 21 s on 16 vCPUs (Intel Xeon)."]}}